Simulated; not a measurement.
{"formula": "YInF6", "space_group": "Fm-3m", "property": "point defect", "of": {"defect": "Zr on Y's site"}, "method": {"name": "r²SCAN supercell at one k-point, searched from several starting structures in PBEsol, corrected for its size, and set against HSE06's band edges", "program": "VASP 6.6.1, with our DFT code for the band edges and the permittivity, and pydefect 0.10.1 for the correction"}, "notes": ["Charges from +1 to −1 were calculated, in a supercell of 48 atoms whose images lie 10.4 Å apart. There, at one mean-value k-point, away from Γ, VASP relaxed nine defect structures with PBEsol, and then, with r²SCAN, the best at each charge that the defect held. A relaxation stops, often at its first step in the second functional, once it is predicted to gain under 4 meV more in the first or 8 meV in the second, and that gain is counted. One that runs out of steps may have up to 50 meV left. The size correction (after Kumagai and Oba) uses a static permittivity of 5.5.", "Only the nearest neighbours are listed, so longer bonds may be left out.", "The remaining notes are on the crystal's structure and ground state.", "The gap of a halide in r²SCAN is typically 25 to 35% too narrow, by our tests."], "caution": "Some of these results are doubtful; see the notes after them.", "values": {"stable_charges": null, "transition_levels": null, "formation_energy_with_fermi_level_at_valence_band_top_eV": null, "formation_energy_with_fermi_level_in_mid_gap_eV": null}, "structure": {"cell": {"a": 8.488}, "sites": [["Y", "4a", 0, 0, 0], ["In", "4b", 0.5, 0.5, 0.5], ["F", "24e", 0.2558, 0, 0]], "relaxed_in": "r²SCAN", "starting_structure": "a calculated one from the Alexandria database"}, "ground_state": {"method": "r²SCAN", "program": "our DFT code", "energy_above_hull_meV_per_atom": 53, "magnetic_order": "none"}, "notes_on_the_results": {"notes": ["The band edges are HSE06's, by our DFT code, 8.3 eV apart. Aligned by the mean electrostatic potential, HSE06's valence-band top lies 1.10 eV below r²SCAN's, and its conduction-band bottom 0.31 eV above r²SCAN's, whose gap is 6.89 eV with the supercell's settings. Unless it is said below, a deep level stays put while those edges move, so its depth changes by that edge's shift.", "The defect's levels aren't settled, since at a charge of −1 the whole cell rearranged. Started from the same rearrangement, the perfect supercell gains nothing that matters in PBEsol, so the rearrangement is the defect's own, and reaches too far for this cell.", "The study goes on without counting those runs of the defect, so none of the numbers below is settled. That leaves no calculated state at a charge of −1, though one there may be stable. It may lie far lower, so any formation energy below may be far too high, and any charge beyond those that were calculated is a guess. As the Fermi level rises through the gap, the defect's charge goes from +1 to 0. (+1/0) lies 5.95 eV above the valence-band top and 2.34 eV below the conduction-band bottom: its electron traps itself on a single Zr (one with 6 F neighbours). That comes from the closed shell's own orbital, counted from the band edge, which avoids the self-interaction that spreads such a carrier. This level moves with that edge, so HSE06's shift is no part of its depth. A missing state could only deepen the donor level.", "At a charge of +1, it has 6 F at 2.03 Å, where Y had 6 F at 2.17 Å. At a charge of 0 the defect has the trapped electron. 89% of its orbital is on one Zr. The Zr's 6 bonds to F, of 2.03 Å, lengthen by between 0.05 and 0.13 Å.", "Formation energy, not settled: −1.47 eV with the Fermi level in mid-gap (−5.62 eV at the valence-band top and 0.33 eV at the conduction-band bottom), under the conditions of growth that favour the defect most, with chemical potentials, counted from the elements at 0 K, of −5.38 eV for Zr and −6.78 eV for Y, in equilibrium with solid InF₃ from the Materials Project, solid YF₃ from the Materials Project, solid InF₂ from Alexandria and solid InZr₃F₁₅ from the Materials Project. Where the energy is below zero, the defect would form until it had moved the Fermi level. These energies put the crystal 53 meV per atom above its competing phases of other formulas, so it is taken as level with them, which narrows the chemical potentials' range or fixes them.", "At a charge of 0 the defect can capture a hole from the valence-band top, which frees 5.95 eV. Its luminescence isn't settled, since its levels aren't, so these numbers are only for information. The atoms then move, by 1.9 amu^½ Å in mass-weighted distance, and give 1.62 eV to phonons, so the emission peaks at 4.33 eV. Of that relaxation, 0.70 eV is the correction for the cell's size, mostly for the ions' polarisation beyond it. The motion and its forces are only those within the cell. By the forces that set off that motion, the phonons' mean energy is 69 meV, and so the Huang–Rhys factor is 23. That makes the band 0.79 eV wide at half its height in the cold, and 0.84 eV at 300 K. The two states' parabolas cross 2.9 eV up, which is the classical barrier to capture without light. Any error in HSE06's gap passes into these energies.", "At a charge of −1 at least one starting structure didn't settle, or rearranged the whole cell, and is left out. Where Zr has a partly filled d or f shell, its levels are less sure, since r²SCAN misplaces such a shell. At a charge of −1 the extra electrons spread widely from each of the search's usual starting structures that settled in PBEsol, whose conduction band lies too low. So three distorted starting structures were relaxed again at a k-point where that band lies 0.29 eV higher. The lowest structure that kept those electrons localised is the best at that charge back at the usual k-point, but its distortion reaches too far for this cell. A DX centre isn't ruled out.", "These further numbers aren't settled. A state at a charge of −1 isn't counted, since the whole cell rearranged. If it is counted, then by r²SCAN's own states, at +1, 0 and −1, without the trapped one, (+1/−1) lies 1.36 eV below the conduction-band bottom."], "on_the_method": {"known_error": "Twenty donors' levels were 0.15 eV from measured ones on average, but the seven deeper than 0.1 eV were 0.4 off and the worst 1.4; formation energies were 0.5 eV off for Schottky and Frenkel pairs, nearly all in halides, and a like calculation of neutral oxygen vacancies was 0.8 eV off."}}, "run_times": {"this_property": ["Our DFT code, r²SCAN single point (8 atoms, 4×4×4 k-mesh): 7 s on 4 vCPUs (Intel Xeon).", "Our DFT code, HSE06 single point (8 atoms, 3×3×3 k-mesh): 4 s on 16 vCPUs (AMD EPYC).", "Our DFT code, r²SCAN single point with band energies (8 atoms, 5×5×5 k-mesh, bands at 4 k-points): 8 s on 4 vCPUs (Intel Xeon).", "Our DFT code, r²SCAN DFPT Γ-point phonons, permittivity and Born charges with their ground state (8 atoms, 4×4×4 k-mesh, further k-points of its own for the field's response): 26 s on 4 vCPUs (AMD EPYC).", "pydefect, finite-size charge corrections, 17 runs: 1 to 3 s each on 4 vCPUs, summing to 37 s.", "Its runs, timed or not, include those on the perfect crystal, and any on an element, but not those behind its hull of competing phases."]}}